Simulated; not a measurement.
{"formula": "HfZrMoPd", "space_group": "F-43m", "property": "orbital make-up of the electronic states", "method": {"name": "r²SCAN, with Löwdin's projections of the states", "program": "our DFT code", "known_error": "In our tests on 61 crystals, our DFT code and VASP agreed within 0.05 eV on a centre and 1 point on a share nine times in ten, but another choice of orbitals often changes a share by 10 to 60% of itself, and typically moves a centre by 0.1 eV, or by 0.3 for an early metal's d and 0.7 for a metal's p."}, "notes": ["Our DFT code projects the states on free atoms' orbitals, made orthogonal by Löwdin's method, and our own script averages over energy, so counts and shares are approximate.", "A shell's centre is the mean energy of the middle 80% of its filled states, over all its element's atoms, and its marks are the means around their 10% and 90% points. Its count includes its share of the bonds, so a formally empty shell has one too.", "Energies are from the Fermi level, and states are counted down to −12 eV, or −17 for Hf 5d, Zr 4d and Mo 4d. A shell may have gaps between its marks, so its centre is a mean and needn't be a level. Weight in a distant band can pull a mark far out, and the centre too.", "Densities of states are of both spins, and are converged to about 5%, except beside narrow peaks and in dips. Those at the Fermi level are averaged over about 0.1 eV, so beside a steep edge they take in its tail.", "The rest of the states lies in shells that aren't named, such as most elements' outer s, or in no orbital, as between the atoms. Most metals' empty p shells aren't projected on, so their neighbours' counts and shares take in part of that weight.", "These states are calculated without spin–orbit coupling, which would split Hf 5d."], "values": {"filled_shells": {"Hf 5d": {"electrons_per_atom": 2.9, "centre_eV": -2.12, "lower_mark_eV": -4.3, "upper_mark_eV": -0.6}, "Zr 4d": {"electrons_per_atom": 2.9, "centre_eV": -2.14, "lower_mark_eV": -4.4, "upper_mark_eV": -0.6}, "Mo 4d": {"electrons_per_atom": 5.6, "centre_eV": -1.4, "lower_mark_eV": -3.7, "upper_mark_eV": -0.6}, "Pd 4d": {"electrons_per_atom": 9.1, "centre_eV": -4.0, "lower_mark_eV": -4.6, "upper_mark_eV": -2.4}}, "states_at_the_fermi_level_per_eV_per_atom": 0.42, "mean_states_per_eV_per_atom_in_ranges_from_the_fermi_level": {"−1.5 to 0 eV": 1.31, "−0.3 to 0 eV": 0.44, "0 to 0.3 eV": 0.36, "0 to 1.5 eV": 0.66}, "shares_at_the_fermi_level_percent": {"Zr 4d": 23, "Mo 4d": 22, "Hf 5d": 21, "Pd 4d": 16, "the rest": 17}, "states_at_the_fermi_level_per_eV_per_atom_of_its_element": {"Hf 5d": 0.35, "Zr 4d": 0.39, "Mo 4d": 0.37, "Pd 4d": 0.27}}, "structure": {"cell": {"a": 6.614}, "sites": [["Hf", "4a", 0, 0, 0], ["Zr", "4b", 0.5, 0.5, 0.5], ["Mo", "4c", 0.25, 0.25, 0.25], ["Pd", "4d", 0.75, 0.75, 0.75]], "relaxed_in": "r²SCAN", "starting_structure": "a calculated one from the Alexandria database"}, "ground_state": {"method": "r²SCAN", "program": "our DFT code", "energy_above_hull_meV_per_atom": 56, "magnetic_order": "none"}, "notes_on_the_results": {"notes": ["Within 1.5 eV of the Fermi level the density of states, per eV and atom and averaged over about 0.1 eV, is highest (2.47) at −1.20 eV. It stays above half of that from −1.43 to −0.73 eV. Within 1.5 eV of the Fermi level it is lowest (0.35) at the upper end of that range."]}, "run_times": {"this_property": ["Our DFT code, r²SCAN single point with density of states (4 atoms, 9×9×9 k-mesh, 17×17×17 k-mesh for the density of states): 23 s on 4 vCPUs (AMD EPYC)."]}}